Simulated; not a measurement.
{"molecule": "WOBr4", "what": "How tetrabromooxotungsten ionises, takes up an electron and breaks into ions, in the gas", "formula": "Br4OW", "about": "Each species is calculated as one molecule in vacuum, in its lowest form found. Molecules are chosen to fill series, and some have never been made.", "series": ["The ions of MOBr4, in the gas", "The ions of W(O)X4, in the gas", "The ions of WOBrₙ, in the gas", "Ions by the loss of O from MOBr4, in the gas", "Ions by the loss of O from W(O)X4, in the gas", "Ions by the loss of O from WOBrₙ, in the gas", "Ions by the loss of Br from MOBr4, in the gas", "Ions by the loss of X from W(O)X4, in the gas", "Ions by the loss of Br from WOBrₙ, in the gas"], "method": {"program": "PySCF 2.15.1, with density fitting. Our own code converges most of its orbitals, by direct minimisation, moves the atoms, and does some of its sums in a faster order.", "structures": "Relaxed in ωB97X-D3(BJ) and def2-TZVP (def2-SVP on C and H past 12 atoms), with core potentials beyond Kr, and with diffuse s and p functions for an anion. Differences of its forces gave the harmonic vibrations. Hirshfeld's charges and spins rest on spherical, spin-restricted Hartree–Fock atoms in their ground configurations, with fractional fillings.", "search": "A neutral's shapes, conformers and spins were searched with the learned potential OrbMol-v2, and then with DFT. Each ion was relaxed in its likely spins, first in def2-SVP, from the neutral's structure, from forms that the potential proposed and, with up to 8 atoms, from stretched and bent ones. It's the lowest form that any start reached, even if its bonds changed. Other isomers weren't searched for, and may lie lower.", "energies": "Differences of single points on those structures, with all electrons and scalar relativity (X2C), in x2c-TZVPPall with diffuse s, p and d functions (on H, x2c-TZVPall with a diffuse s). Each electronic state is the lowest found in ωB97X-D3(BJ), and the other methods start from it. Open shells are unrestricted, and so is a singlet where that was found to lower it. The main method is ωB97M-V, whose VV10 term is added after convergence, and B2GP-PLYP is a double hybrid. Each species has the spin that is lowest in ωB97M-V, unless all three other functionals put another lower. PBE0, and r²SCAN more so, tend to spread a hole or an extra electron too widely, which makes such ions too stable. An anion counts only if it holds its electron, in ωB97M-V and at its own structure, since the energy of one that doesn't depends on the basis.", "CCSD(T)": "On BHandHLYP's determinant of the same state, in x2c-QZVPPall with diffuse s to f functions (on H, x2c-TZVPPall with diffuse s and p). The empty orbitals are cut to the natural ones with fillings over about 10⁻⁴, and MP2 adds the rest. The valence is correlated, with the outer core of groups 1 to 12 and the filled d shell of groups 13 and 14. It isn't extrapolated to a complete basis.", "shared_terms": "Every method's value includes the same spin–orbit shift, from two-component X2C with Boettger's screening, in a split-valence basis, with 30% exact and 70% non-collinear Slater exchange, whose spin part is scaled where a transition metal's spin would otherwise change. In tests that scaling itself lowered a state by up to 0.14 eV (2% of an ionisation energy), and which states had it isn't recorded. The shift can also miss much of a degenerate level's lowering, which matters most in small radicals of heavy metals. Adiabatic values and thresholds are for 0 K, with the same unscaled zero-point energies. Vertical ones have none. An affinity is positive where the anion lies below the neutral.", "neutrals_whose_search_was_refined_in_PBE0-D3(BJ)_in_dft": ["WOBr4", "WBr4", "WOBr3"]}, "checks_against_measurements": ["On 24 measured vertical ionisation energies of transition metals' compounds (d⁰ and d¹⁰ halides and oxides, metallocenes and two carbonyls), ωB97M-V is off by a mean of 0.22 eV (2.3%), which passes the limit of 5% that was set beforehand, as do its trends. It had no case like this one, so this counts as unchecked.", "On 23 measured adiabatic ionisation energies of transition metals' compounds (small oxides, carbonyls, Cp compounds and three monofluorides), ωB97M-V is off by a mean of 0.22 eV (2.9%), which passes the limit of 5% that was set beforehand, as do its trends. It had no case like this one, so this counts as unchecked.", "On 36 measured adiabatic electron affinities of transition metals' compounds (mostly oxides and carbonyls, with only two halides), ωB97M-V is off by a mean of 0.20 eV (9.8%), which passes the limit of 12% that was set beforehand, as do its trends. It had no case like this one, so this counts as unchecked.", "On 14 measured vertical detachment energies (two thirds of them of metal halides' closed-shell anions), ωB97M-V is off by a mean of 0.13 eV (2.7%), but that is too few to judge. It gave no value for 1 more. Its mean signed error is -2.0%, and its largest is 0.22 eV. Its differences between related molecules are 17% off, and 5 of the 5 that are clearly not zero have the right sign. The other methods' mean errors are PBE0-D3(BJ) 11.1% on 14, r²SCAN-D4 15.0% on 14, B2GP-PLYP-D3(BJ) 5.4% on 14, CCSD(T) 1.2% on 14.", "On 16 measured thresholds of dissociative ionisation (of halomethanes, three hydrides and three carbonyls), ωB97M-V is off by a mean of 0.25 eV (2.1%), which passes the limit of 3% that was set beforehand, as do its trends. It had no case like this one, so this counts as unchecked.", "Vertical affinities and the other thresholds have no check of their own."], "check_of_the_search": "120 of these molecules, of up to 25 atoms, were drawn at random and calculated again from other starts, with twice the search. Of 63 main-group ones, 59 kept their ionisation energies and adiabatic affinity within 0.05 eV (about 0.5% of an ionisation energy), and in 1 a value changed by over 0.2 eV or only one search found the ion. Of 57 with a transition metal, 54 kept their ionisation energies and adiabatic affinity within 0.05 eV (about 0.5% of an ionisation energy), and in none a value changed by over 0.2 eV or only one search found the ion.", "check_in_a_second_code": "Psi4 1.11 repeated ωB97M-V's single points for 56 small molecules drawn at random, from its own first guess and with no search for the electronic state. Of 99 adiabatic ionisation energies and affinities, 88 agree within 0.02 eV (about 0.2% of an ionisation energy, or 1% of an affinity), and 9 differ by over 0.1 eV. In 8 of those Psi4's total energies are the higher, as they would be if it stopped in a higher state. The median difference is 0.3 meV. ", "doubts": ["Some of these results are doubtful; see the notes after them."], "ionisation": {"vertical_ionisation_energy": {"eV": {"ωB97M-V": 10.14, "PBE0-D3(BJ)": 9.7, "r²SCAN-D4": 9.49, "B2GP-PLYP-D3(BJ)": 9.89, "CCSD(T)": 9.88}, "agreement": "They agree on its sign, and span 0.65 eV (6% of ωB97M-V's).", "of_which_eV": {"spin–orbit": -0.03}}, "adiabatic_ionisation_energy": {"the_ion_is": "rearranged", "eV": {"ωB97M-V": 9.38, "PBE0-D3(BJ)": 9.25, "r²SCAN-D4": 9.26, "B2GP-PLYP-D3(BJ)": 9.29, "CCSD(T)": 9.38}, "agreement": "They agree on its sign, and span 0.13 eV (1% of ωB97M-V's).", "of_which_eV": {"zero-point": 0.01, "spin–orbit": -0.02}}, "the_ion's_relaxation_from_the_neutral's_structure_in_ωB97M-V_eV": -0.77, "the_orbital_that_is_emptied_in_ωB97M-V": {"percent_on": {"Br 4p": 100}, "rms_radius_Å": 2.5, "without_that_electron_it_is_a": "doublet"}, "notes": ["WOBr4⁺ has 1 new Br–Br contact at a bonding distance (2.73 Å).", "A spectrum is unlikely to show the adiabatic value, since that form is so unlike the neutral, and a barrier may lie between them.", "In the search's def2-SVP, the lowest form with the neutral's bonds is a doublet 0.3 eV higher, which may not be a minimum."]}, "attachment": {"vertical_electron_affinity": {"eV": {"ωB97M-V": 3.86, "PBE0-D3(BJ)": 3.54, "r²SCAN-D4": 3.31, "B2GP-PLYP-D3(BJ)": 3.42, "CCSD(T)": 3.64}, "agreement": "They agree on its sign, and span 0.55 eV (14% of ωB97M-V's).", "of_which_eV": {"spin–orbit": -0.01}}, "adiabatic_electron_affinity": {"eV": {"ωB97M-V": 4.04, "PBE0-D3(BJ)": 3.71, "r²SCAN-D4": 3.51, "B2GP-PLYP-D3(BJ)": 3.62, "CCSD(T)": 3.87}, "agreement": "They agree on its sign, and span 0.53 eV (13% of ωB97M-V's).", "of_which_eV": {"zero-point": 0.01, "spin–orbit": -0.02}}, "anion's_vertical_detachment_energy": {"eV": {"ωB97M-V": 4.18, "PBE0-D3(BJ)": 3.84, "r²SCAN-D4": 3.59, "B2GP-PLYP-D3(BJ)": 3.69, "CCSD(T)": 3.93}, "agreement": "They agree on its sign, and span 0.59 eV (14% of ωB97M-V's).", "of_which_eV": {"spin–orbit": -0.01}}, "the_ion's_relaxation_from_the_neutral's_structure_in_ωB97M-V_eV": -0.19, "the_extra_electron's_orbital_in_the_relaxed_anion_in_ωB97M-V": {"percent_on": {"W 5d": 68, "Br 4p": 30}, "rms_radius_Å": 1.8, "without_that_electron_it_is_a": "singlet"}}, "breaking": {"a_threshold_is": "The least energy that an electron has to bring, for two parts at rest in their lowest forms. An ion can appear later than that, since no barrier or rate of breaking is calculated, and attachment happens only at the molecule's resonances, which aren't calculated either. A negative threshold means that the step gives out energy. To break a bond into neutrals or an ion pair, an electron usually has to excite the molecule first, which can take several eV more than the energy given. Only the breaks that are listed were calculated, and another, such as one within a ligand or the loss of H2 or HX, may need less.", "breaks": [{"parts": [{"species": "WBr4", "name": "tungsten tetrabromide", "spins": {"WBr4": "triplet", "WBr4⁺": "doublet", "WBr4⁻": "quartet"}, "in_ωB97M-V_eV": {"adiabatic ionisation energy": 8.0, "adiabatic electron affinity": 2.47}}, {"species": "O", "name": "oxygen atom", "spins": {"O": "triplet", "O⁺": "quartet", "O⁻": "doublet"}, "in_ωB97M-V_eV": {"adiabatic ionisation energy": 13.79, "adiabatic electron affinity": 1.47}}], "thresholds": [{"bond dissociation energy at 0 K": "WOBr4 → WBr4 + O", "eV": {"ωB97M-V": 5.62, "PBE0-D3(BJ)": 5.75, "r²SCAN-D4": 6.16, "B2GP-PLYP-D3(BJ)": 6.21, "CCSD(T)": 5.97}, "agreement": "They agree on its sign, and span 0.59 eV (10% of ωB97M-V's).", "of_which_eV": {"zero-point": -0.1, "spin–orbit": 0.0}}, {"dissociative ionisation": "e⁻ + WOBr4 → WBr4⁺ + O + 2 e⁻", "eV": {"ωB97M-V": 13.62, "PBE0-D3(BJ)": 13.53, "r²SCAN-D4": 13.83, "B2GP-PLYP-D3(BJ)": 13.81, "CCSD(T)": 13.79}, "agreement": "They agree on its sign, and span 0.30 eV (2% of ωB97M-V's).", "of_which_eV": {"zero-point": -0.09, "spin–orbit": -0.01}, "dissociation_energy_of_WOBr4⁺_into_these_in_ωB97M-V_eV": 4.23}, {"dissociative ionisation": "e⁻ + WOBr4 → WBr4 + O⁺ + 2 e⁻", "eV": {"ωB97M-V": 19.4, "PBE0-D3(BJ)": 19.58, "r²SCAN-D4": 19.85, "B2GP-PLYP-D3(BJ)": 19.86, "CCSD(T)": 19.47}, "agreement": "They agree on its sign, and span 0.46 eV (2% of ωB97M-V's).", "of_which_eV": {"zero-point": -0.1, "spin–orbit": 0.0}, "dissociation_energy_of_WOBr4⁺_into_these_in_ωB97M-V_eV": 10.02}, {"dissociative attachment": "e⁻ + WOBr4 → WBr4⁻ + O", "eV": {"ωB97M-V": 3.14, "PBE0-D3(BJ)": 3.48, "r²SCAN-D4": 4.07, "B2GP-PLYP-D3(BJ)": 4.04, "CCSD(T)": 3.58}, "agreement": "They agree on its sign, and span 0.93 eV (30% of ωB97M-V's).", "of_which_eV": {"zero-point": -0.12, "spin–orbit": 0.02}, "dissociation_energy_of_WOBr4⁻_into_these_in_ωB97M-V_eV": 7.19}, {"dissociative attachment": "e⁻ + WOBr4 → WBr4 + O⁻", "eV": {"ωB97M-V": 4.15, "PBE0-D3(BJ)": 4.38, "r²SCAN-D4": 4.67, "B2GP-PLYP-D3(BJ)": 4.84, "CCSD(T)": 4.58}, "agreement": "They agree on its sign, and span 0.69 eV (17% of ωB97M-V's).", "of_which_eV": {"zero-point": -0.1, "spin–orbit": 0.0}, "dissociation_energy_of_WOBr4⁻_into_these_in_ωB97M-V_eV": 8.19}, {"ion pair": "e⁻ + WOBr4 → WBr4⁺ + O⁻ + e⁻", "eV": {"ωB97M-V": 12.15, "PBE0-D3(BJ)": 12.17, "r²SCAN-D4": 12.34, "B2GP-PLYP-D3(BJ)": 12.43, "CCSD(T)": 12.39}, "agreement": "They agree on its sign, and span 0.28 eV (2% of ωB97M-V's).", "of_which_eV": {"zero-point": -0.09, "spin–orbit": -0.01}}]}, {"parts": [{"species": "WOBr3", "name": "tribromooxotungsten", "spins": {"WOBr3": "doublet", "WOBr3⁺": "singlet", "WOBr3⁻": "triplet"}, "in_ωB97M-V_eV": {"adiabatic ionisation energy": 7.96, "adiabatic electron affinity": 2.7}}, {"species": "Br", "name": "bromine atom", "spins": {"Br": "doublet", "Br⁺": "triplet", "Br⁻": "singlet"}, "in_ωB97M-V_eV": {"adiabatic ionisation energy": 11.71, "adiabatic electron affinity": 3.23}}], "thresholds": [{"bond dissociation energy at 0 K": "WOBr4 → WOBr3 + Br", "eV": {"ωB97M-V": 1.86, "PBE0-D3(BJ)": 2.18, "r²SCAN-D4": 2.36, "B2GP-PLYP-D3(BJ)": 2.32, "CCSD(T)": 2.06}, "agreement": "They agree on its sign, and span 0.50 eV (27% of ωB97M-V's).", "of_which_eV": {"zero-point": -0.04, "spin–orbit": -0.18}}, {"dissociative ionisation": "e⁻ + WOBr4 → WOBr3⁺ + Br + 2 e⁻", "eV": {"ωB97M-V": 9.82, "PBE0-D3(BJ)": 9.91, "r²SCAN-D4": 9.93, "B2GP-PLYP-D3(BJ)": 9.86, "CCSD(T)": 9.81}, "agreement": "They agree on its sign, and span 0.12 eV (1% of ωB97M-V's).", "of_which_eV": {"zero-point": -0.02, "spin–orbit": -0.17}, "dissociation_energy_of_WOBr4⁺_into_these_in_ωB97M-V_eV": 0.43}, {"dissociative ionisation": "e⁻ + WOBr4 → WOBr3 + Br⁺ + 2 e⁻", "eV": {"ωB97M-V": 13.57, "PBE0-D3(BJ)": 13.93, "r²SCAN-D4": 14.18, "B2GP-PLYP-D3(BJ)": 13.99, "CCSD(T)": 13.73}, "agreement": "They agree on its sign, and span 0.61 eV (4% of ωB97M-V's).", "of_which_eV": {"zero-point": -0.04, "spin–orbit": -0.23}, "dissociation_energy_of_WOBr4⁺_into_these_in_ωB97M-V_eV": 4.19}, {"dissociative attachment": "e⁻ + WOBr4 → WOBr3⁻ + Br", "eV": {"ωB97M-V": -0.84, "PBE0-D3(BJ)": -0.31, "r²SCAN-D4": 0.06, "B2GP-PLYP-D3(BJ)": -0.04, "CCSD(T)": -0.49}, "agreement": "They disagree on its sign, and span 0.90 eV (107% of ωB97M-V's).", "of_which_eV": {"zero-point": -0.06, "spin–orbit": -0.15}, "dissociation_energy_of_WOBr4⁻_into_these_in_ωB97M-V_eV": 3.2}, {"dissociative attachment": "e⁻ + WOBr4 → WOBr3 + Br⁻", "eV": {"ωB97M-V": -1.37, "PBE0-D3(BJ)": -1.08, "r²SCAN-D4": -0.96, "B2GP-PLYP-D3(BJ)": -0.91, "CCSD(T)": -1.2}, "agreement": "They agree on its sign, and span 0.46 eV (34% of ωB97M-V's).", "of_which_eV": {"zero-point": -0.04, "spin–orbit": -0.02}, "dissociation_energy_of_WOBr4⁻_into_these_in_ωB97M-V_eV": 2.67}, {"ion pair": "e⁻ + WOBr4 → WOBr3⁺ + Br⁻ + e⁻", "eV": {"ωB97M-V": 6.59, "PBE0-D3(BJ)": 6.65, "r²SCAN-D4": 6.6, "B2GP-PLYP-D3(BJ)": 6.63, "CCSD(T)": 6.55}, "agreement": "They agree on its sign, and span 0.10 eV (2% of ωB97M-V's).", "of_which_eV": {"zero-point": -0.02, "spin–orbit": -0.01}}]}], "notes": ["In ωB97M-V the lowest dissociative ionisation here is e⁻ + WOBr4 → WOBr3⁺ + Br + 2 e⁻, at 9.82 eV. It's the lowest in the other methods too.", "In ωB97M-V the lowest dissociative attachment here is e⁻ + WOBr4 → WOBr3 + Br⁻, at -1.37 eV. It's the lowest in the other methods too."]}, "structures": [{"species": "WOBr4", "spin": "singlet", "in_ωB97X-D3(BJ)": {"parts": [{"part": "W", "count": 1, "Hirshfeld_charge_e": 0.59}, {"part": "O", "count": 1, "distances_Å": {"W–O": 1.659}, "Hirshfeld_charge_e": -0.22}, {"part": "Br", "count": 4, "distances_Å": {"W–Br": 2.431}, "Hirshfeld_charge_e": -0.09}], "angles_degrees": {"Br–W–Br": [87, 152], "Br–W–O": [104]}, "zero_point_energy_eV": 0.194, "harmonic_wavenumbers_cm⁻¹": "26 96 97 119 145 200 238 239 271 290 291 1114", "atoms_Å": "W 0.000 0.000 0.000; O -0.677 -0.711 1.338; Br -1.910 0.569 -1.392; Br 0.380 -1.855 -1.525; Br 2.389 -0.065 0.444; Br 0.102 2.358 0.581"}}, {"species": "WOBr4⁺", "spin": "doublet", "⟨S²⟩_in_ωB97M-V": 0.76, "starts_relaxed": {"by the learned potential": 22, "by DFT": 10}, "in_ωB97X-D3(BJ)": {"parts": [{"part": "W", "count": 1, "Hirshfeld_charge_e": 0.62, "Hirshfeld_spin": 0.01}, {"part": "O", "count": 1, "distances_Å": {"W–O": 1.651}, "Hirshfeld_charge_e": -0.17, "Hirshfeld_spin": 0.0}, {"part": "Br", "count": 2, "distances_Å": {"W–Br": 2.52}, "Hirshfeld_charge_e": 0.17, "Hirshfeld_spin": 0.49}, {"part": "Br", "count": 2, "distances_Å": {"W–Br": 2.345}, "Hirshfeld_charge_e": 0.11, "Hirshfeld_spin": 0.0}], "angles_degrees": {"Br–W–Br": [66, 88, 89, 102, 145], "Br–W–O": [104, 105]}, "zero_point_energy_eV": 0.2, "harmonic_wavenumbers_cm⁻¹": "34 84 101 109 178 187 231 248 273 323 324 1137", "atoms_Å": "W 0.000 0.000 0.000; O -0.722 -0.724 1.296; Br -1.854 0.210 -1.694; Br 0.001 -1.788 -1.776; Br 2.298 -0.370 0.286; Br -0.178 2.304 0.401"}}, {"species": "WOBr4⁻", "spin": "doublet", "⟨S²⟩_in_ωB97M-V": 0.76, "starts_relaxed": {"by the learned potential": 22, "by DFT": 9}, "in_ωB97X-D3(BJ)": {"parts": [{"part": "W", "count": 1, "Hirshfeld_charge_e": 0.43, "Hirshfeld_spin": 0.82}, {"part": "O", "count": 1, "distances_Å": {"W–O": 1.669}, "Hirshfeld_charge_e": -0.3, "Hirshfeld_spin": -0.03}, {"part": "Br", "count": 4, "distances_Å": {"W–Br": 2.498}, "Hirshfeld_charge_e": -0.28, "Hirshfeld_spin": 0.05}], "angles_degrees": {"Br–W–Br": [86, 149], "Br–W–O": [105]}, "zero_point_energy_eV": 0.183, "harmonic_wavenumbers_cm⁻¹": "27 104 105 105 118 193 211 213 239 276 277 1086", "atoms_Å": "W 0.000 0.000 0.000; O -0.093 -1.247 1.105; Br -2.336 0.319 -0.825; Br 0.443 -1.105 -2.196; Br 2.408 0.663 -0.046; Br -0.368 2.086 1.325"}}], "notes_on_the_results": {"doubts": ["ωB97M-V is 0.44 eV from CCSD(T) for e⁻ + WOBr4 → WBr4⁻ + O (and over 0.35 eV for 2 more thresholds), so the main value is unsure.", "CCSD(T) is unsure, since its triples move it by 0.97 eV for e⁻ + WOBr4 → WBr4⁻ + O (and over 0.6 eV for 4 more thresholds)."]}, "run_times": ["ωB97X-D3(BJ) relaxations of a neutral species, with its vibrations, and its single points in four functionals and with spin–orbit coupling, and its ions at that structure, its Hartree–Fock orbitals and its dipole in small fields, in PySCF, 3 runs (5 to 6 atoms): 1,325 to 2,956 s each on 8 vCPUs (AMD EPYC, Intel Xeon).", "CCSD(T) in a quadruple-zeta basis, in PySCF, 6 runs (6 atoms): 554 to 3,513 s each on 32 vCPUs (AMD EPYC, Intel Xeon).", "search over the ions' shapes, conformers and spins, with the learned potential OrbMol-v2, 3 runs (5 to 6 atoms): 20 to 32 s each on 4 vCPUs (AMD EPYC).", "ωB97X-D3(BJ) relaxations of a cation, with its vibrations, and its single points in four functionals and with spin–orbit coupling, in PySCF, 3 runs (5 to 6 atoms): 1,481 to 4,648 s each on 8 vCPUs (AMD EPYC).", "ωB97X-D3(BJ) relaxations of an anion, with its vibrations, and its single points in four functionals and with spin–orbit coupling, in PySCF, 3 runs (5 to 6 atoms): 2,354 to 6,142 s each on 8 vCPUs (AMD EPYC).", "CCSD(T) in a quadruple-zeta basis, in PySCF, 12 runs (5 atoms): 351 to 3,429 s each on 16 vCPUs (AMD EPYC, Intel Xeon).", "ωB97X-D3(BJ) relaxations of a neutral species, with its vibrations, and its single points in four functionals and with spin–orbit coupling, and its ions at that structure, its Hartree–Fock orbitals and its dipole in small fields, in PySCF, 2 runs (1 atoms): 18 to 36 s each on 4 vCPUs (AMD EPYC).", "CCSD(T) in a quadruple-zeta basis, in PySCF, 6 runs (1 atoms): 5 to 16 s each on 4 vCPUs (AMD EPYC).", "ωB97X-D3(BJ) relaxations of a cation, with its vibrations, and its single points in four functionals and with spin–orbit coupling, in PySCF, 2 runs (1 atoms): 7 to 17 s each on 4 vCPUs (AMD EPYC).", "ωB97X-D3(BJ) relaxations of an anion, with its vibrations, and its single points in four functionals and with spin–orbit coupling, in PySCF, 2 runs (1 atoms): 10 to 22 s each on 4 vCPUs (AMD EPYC)."]}